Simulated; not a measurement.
{"formula": "ScFeCo4", "space_group": "F-43m", "property": "orbital make-up of the electronic states", "method": {"name": "r²SCAN, with Löwdin's projections of the states", "program": "our DFT code", "known_error": "In our tests on 61 crystals, our DFT code and VASP agreed within 0.05 eV on a centre and 1 point on a share nine times in ten, but another choice of orbitals often changes a share by 10 to 60% of itself, and typically moves a centre by 0.1 eV, or by 0.3 for an early metal's d and 0.7 for a metal's p."}, "notes": ["Our DFT code projects the states on free atoms' orbitals, made orthogonal by Löwdin's method, and our own script averages over energy, so counts and shares are approximate.", "A shell's centre is the mean energy of the middle 80% of its filled states, over all its element's atoms, and its marks are the means around their 10% and 90% points. Its count includes its share of the bonds, so a formally empty shell has one too.", "Energies are from the Fermi level, and states are counted down to −12 eV, or −17 for Sc 3d. A shell may have gaps between its marks, so its centre is a mean and needn't be a level. Weight in a distant band can pull a mark far out, and the centre too.", "Densities of states are of both spins, and are converged to about 5%, except beside narrow peaks and in dips. Those at the Fermi level are averaged over about 0.1 eV, so beside a steep edge they take in its tail.", "The rest of the states lies in shells that aren't named, such as most elements' outer s, or in no orbital, as between the atoms. Most metals' empty p shells aren't projected on, so their neighbours' counts and shares take in part of that weight.", "The d shell of Sc is wide enough to take in part of the neighbours' states, so its weight in the filled states and at the Fermi level can be too high.", "The remaining notes are on the crystal's structure and ground state.", "r²SCAN puts the magnetic metals Cr, Fe and Co too low in energy beside many of their compounds, so one that has been made can seem unstable, most of all where that element is among its competing phases.", "r²SCAN can give a metal moments that are too large, or that the real one lacks, and can choose the wrong order."], "values": {"filled_shells": {"Sc 3d": {"electrons_per_atom": 2.1, "centre_eV": -2.47, "lower_mark_eV": -5.0, "upper_mark_eV": -0.6}, "Fe 3d": {"electrons_per_atom": 6.6, "centre_eV": -3.34, "lower_mark_eV": -4.8, "upper_mark_eV": -1.1}, "Co 3d": {"electrons_per_atom": 7.8, "centre_eV": -2.79, "lower_mark_eV": -4.7, "upper_mark_eV": -1.1}}, "states_at_the_fermi_level_per_eV_per_atom": 0.93, "mean_states_per_eV_per_atom_in_ranges_from_the_fermi_level": {"−1.5 to 0 eV": 0.79, "−0.3 to 0 eV": 1.05, "0 to 0.3 eV": 0.65, "0 to 1.5 eV": 1.17}, "shares_at_the_fermi_level_percent": {"Co 3d": 66, "Fe 3d": 15, "Sc 3d": 8, "the rest": 11}, "states_at_the_fermi_level_per_eV_per_atom_of_its_element": {"Sc 3d": 0.45, "Fe 3d": 0.84, "Co 3d": 0.92}}, "structure": {"cell": {"a": 6.719}, "sites": [["Sc", "4a", 0, 0, 0], ["Fe", "4c", 0.25, 0.25, 0.25], ["Co", "16e", 0.6246, 0.6246, 0.6246]], "relaxed_in": "r²SCAN", "starting_structure": "a calculated one from the Alexandria database"}, "ground_state": {"method": "r²SCAN", "program": "our DFT code", "energy_above_hull_meV_per_atom": 69, "magnetic_order": "ferromagnetic"}, "notes_on_the_results": {"notes": ["Within 1.5 eV of the Fermi level the density of states, per eV and atom and averaged over about 0.1 eV, is highest (1.84) at +1.00 eV. It stays above half of that from +0.33 to +1.38 eV. Within 1.5 eV of the Fermi level it is lowest (0.39) at −0.65 eV."]}, "run_times": {"this_property": ["Our DFT code, r²SCAN single point with density of states (6 atoms, 9×9×9 k-mesh, 17×17×17 k-mesh for the density of states, spin-polarised): 72 s on 4 vCPUs (AMD EPYC)."]}}